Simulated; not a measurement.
{"formula": "Cu2Al", "space_group": "Cmcm", "property": "orbital make-up of the electronic states", "method": {"name": "r²SCAN, with Löwdin's projections of the states", "program": "our DFT code", "known_error": "In our tests on 61 crystals, our DFT code and VASP agreed within 0.05 eV on a centre and 1 point on a share nine times in ten, but another choice of orbitals often changes a share by 10 to 60% of itself, and typically moves a centre by 0.1 eV, or by 0.3 for an early metal's d and 0.7 for a metal's p."}, "notes": ["Our DFT code projects the states on free atoms' orbitals, made orthogonal by Löwdin's method, and our own script averages over energy, so counts and shares are approximate.", "A shell's centre is the mean energy of the middle 80% of its filled states, over all its element's atoms, and its marks are the means around their 10% and 90% points. Its count includes its share of the bonds, so a formally empty shell has one too.", "Energies are from the Fermi level, and states are counted down to −12 eV, or −17 for Al 3p. A shell may have gaps between its marks, so its centre is a mean and needn't be a level. Weight in a distant band can pull a mark far out, and the centre too.", "Densities of states are of both spins, and are converged to about 5%, except beside narrow peaks and in dips. Those at the Fermi level are averaged over about 0.1 eV, so beside a steep edge they take in its tail.", "The rest of the states lies in shells that aren't named, such as most elements' outer s, or in no orbital, as between the atoms. Most metals' empty p shells aren't projected on, so their neighbours' counts and shares take in part of that weight."], "caution": "The crystal's structure or ground state is in some doubt; see the notes after the results.", "values": {"filled_shells": {"Cu 3d": {"electrons_per_atom": 9.7, "centre_eV": -3.69, "lower_mark_eV": -5.0, "upper_mark_eV": -2.5}, "Al 3p": {"electrons_per_atom": 2.7, "centre_eV": -4.25, "lower_mark_eV": -8.1, "upper_mark_eV": -0.8}}, "states_at_the_fermi_level_per_eV_per_atom": 0.23, "mean_states_per_eV_per_atom_in_ranges_from_the_fermi_level": {"−1.5 to 0 eV": 0.31, "−0.3 to 0 eV": 0.25, "0 to 0.3 eV": 0.22, "0 to 1.5 eV": 0.19}, "shares_at_the_fermi_level_percent": {"Al 3p": 43, "Cu 3d": 20, "the rest": 36}, "states_at_the_fermi_level_per_eV_per_atom_of_its_element": {"Cu 3d": 0.071, "Al 3p": 0.3}}, "structure": {"cell": {"a": 2.842, "b": 12.664, "c": 4.12}, "sites": [["Cu", "4c", 0, 0.0661, 0.25], ["Cu", "4c", 0, 0.7313, 0.25], ["Al", "4c", 0, 0.399, 0.25]], "relaxed_in": "r²SCAN", "starting_structure": "a calculated one from the Alexandria database"}, "ground_state": {"method": "r²SCAN", "program": "our DFT code", "energy_above_hull_meV_per_atom": 14, "magnetic_order": "none"}, "notes_on_the_results": {"notes": ["Within 1.5 eV of the Fermi level the density of states, per eV and atom and averaged over about 0.1 eV, is highest (0.39) at −1.40 eV. Within 1.5 eV of the Fermi level it is lowest (0.15) at +1.35 eV.", "The remaining notes are on the crystal's structure and ground state.", "The crystal's relaxation moved far from the starting structure.", "Another structure of this formula, one built by analogy with a form of Ag₂Al, in space group Cmcm too but with its atoms arranged differently, lies 6 meV per atom below the crystal."]}, "run_times": {"this_property": ["Our DFT code, r²SCAN single point with density of states (6 atoms, 1,521 k-points, 9,216-point k-mesh for the density of states): 20 s on 16 vCPUs (AMD EPYC)."]}}